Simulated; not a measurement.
{"formula": "Ba3Sn2P4", "space_group": "P2_1/c", "property": "point defect", "of": {"defect": "O on P's site", "site": ["P", "4e", 0.0694, 0.6793, 0.1989]}, "method": {"name": "HSE06 supercell at one k-point, with the atoms held where r²SCAN+rVV10 left them after a search in PBEsol, and corrected for its size", "program": "VASP 6.6.1, with our DFT code for the band gap and the permittivities, and pydefect 0.10.1 for the correction"}, "notes": ["Charges from +1 to −1 were calculated, in a supercell of 108 atoms whose images lie 13.1 Å apart. There, at one mean-value k-point, away from Γ, VASP relaxed twelve defect structures with PBEsol, and then, with r²SCAN+rVV10, the best at each charge that the defect held. A relaxation stops, often at its first step in the second functional, once it is predicted to gain under 4 meV more in the first or 8 meV in the second, and that gain is counted. One that runs out of steps may have up to 50 meV left. The size correction (after Kumagai and Oba) uses a static permittivity of 16.8 to 18.2 by axis. Of three sites it is on the one that is lowest at a charge of +1, by 0.46 and 0.51 eV in PBEsol. Its other charges were started only there, and on another site its levels may differ. Of the four sites that P has, only three were calculated.", "Only the nearest neighbours are listed, so longer bonds may be left out."], "caution": "Some of these results are doubtful; see the notes after them.", "values": {"host_band_gap_eV": 1.34, "stable_charges": null, "transition_levels": [{"charges": "+1/-1", "above_valence_band_eV": null, "below_conduction_band_eV": null}]}, "structure": {"cell": {"a": 7.906, "b": 19.331, "c": 7.878, "beta": 112.82}, "sites": [["Ba", "4e", 0.1813, 0.1955, 0.0515], ["Ba", "4e", 0.233, 0.0614, 0.5481], ["Ba", "4e", 0.2968, 0.688, 0.9302], ["Sn", "4e", 0.2276, 0.5055, 0.5542], ["Sn", "4e", 0.3542, 0.6203, 0.413], ["P", "4e", 0.0268, 0.5571, 0.7099], ["P", "4e", 0.0694, 0.6793, 0.1989], ["P", "4e", 0.4421, 0.1897, 0.8166], ["P", "4e", 0.4688, 0.072, 0.2811]], "relaxed_in": "r²SCAN+rVV10", "starting_structure": "a measured one from the Crystallography Open Database"}, "ground_state": {"method": "r²SCAN+rVV10", "program": "our DFT code", "energy_above_hull_meV_per_atom": 0, "magnetic_order": "none"}, "notes_on_the_results": {"notes": ["VASP then ran HSE06 on two of the defect's structures and on the perfect cell, with the atoms held. Those are the states that were stable in r²SCAN or might become so, and the hybrid hasn't tested any other charge. The valence-band top is the perfect cell's highest level, moved by r²SCAN's step from its k-point to the true top, and the gap of 1.3 eV is HSE06's by our DFT code. These values leave out spin–orbit coupling, which hardly changes the ground state's gap.", "As the Fermi level rises through the gap, the defect's charge seems to go from +1 to −1. (+1/−1) isn't settled: at a charge of 0, the search for a trapped electron found only one that has at most a quarter of its orbital on any one atom, and whose depth this method can't give. Whatever that state's energy, the charges +1 and −1 cross 0.94 eV above the valence-band top and 0.40 eV below the conduction-band bottom, so the donor level is at least that deep. The charge of −1 may not be stable at all, since the state at a charge of 0 may lie lower.", "Counting from the valence-band top, the study from r²SCAN+rVV10's energies, in the same gap, has (+1/−1) unsettled at 0.85 eV.", "At a charge of +1, it has 1 Sn at 2.04 Å, where P had 1 Sn at 2.50 Å, and lies 0.8 Å off the site. At a charge of −1, it has 4 Ba at 2.52 to 2.78 Å, where P had 1 Sn at 2.50 Å (of which 1 Sn is now 3.50 Å away), and lies 1.1 Å off the site, and one Ba atom has moved 1.0 Å towards the defect's site.", "The remaining notes are on the crystal's structure and ground state.", "At its size, the gap in r²SCAN+rVV10 is typically 20 to 40% too narrow, by our tests, and can be under half the real one."], "on_the_method": {"known_error": "Twenty donors' levels were 0.13 eV from measured ones on average, but the eight deeper than 0.1 eV were 0.3 off and the worst 1.2."}}, "run_times": {"this_property": ["Our DFT code, r²SCAN single point (36 atoms, 10 k-points): 37 s on 4 vCPUs (AMD EPYC).", "Our DFT code, r²SCAN single point (36 atoms, 48 k-points): 29 s on 16 vCPUs (AMD EPYC).", "Our DFT code, r²SCAN single point with band energies, 3 runs (36 atoms, 10 k-points): from 17 s (bands at 10 k-points) to 42 s (bands at 43 k-points) on 16 vCPUs (AMD EPYC), summing to 78 s.", "Our DFT code, HSE06 single point with band energies (36 atoms, 6 k-points, bands at 3 k-points): 5.1 min on 32 vCPUs (AMD EPYC).", "Our DFT code, r²SCAN single point with band energies (36 atoms, 20 k-points, bands at 4 k-points): 21 s on 16 vCPUs (AMD EPYC).", "Our DFT code, r²SCAN DFPT Γ-point phonons, permittivity and Born charges with their ground state (36 atoms, 24 k-points, further k-points of its own for the field's response): 8.5 min on 16 vCPUs (AMD EPYC).", "pydefect, finite-size charge corrections, 29 runs: 2 to 7 s each on 4 vCPUs, summing to 99 s.", "Its runs, timed or not, include those on the perfect crystal, and the semilocal search for the defect's structures."]}}